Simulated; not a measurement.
{"formula": "CsMnP6O18", "space_group": "P-1", "property": "electric field gradients and quadrupole couplings", "method": {"name": "r²SCAN+U (U = 1.7 eV on Mn)", "program": "dft", "known_error": "In our tests on 74 crystals, none a known magnet or with a U, 83 quadrupole couplings lay typically 10% from the measured ones, but small ones can be far off, and in four salts with nearly degenerate d orbitals Fe's Mössbauer splittings were mostly 1.6 to 3 times too large."}, "notes": ["The gradients are for atoms at rest. Vzz is the tensor's principal value of largest size. A coupling is the size of eQVzz/h, for the isotope's tabulated quadrupole moment Q (Stone, IAEA, INDC(NDS)-0833, 2021). A site's number counts its element's sites in the structure's order.", "The gradients are those of the magnetic state, whose order, uneven filling of the orbitals or slight distortion can give a site a gradient or an asymmetry that the structure's symmetry forbids. Where it makes a site's atoms differ, the largest is given. An NQR line leaves out the hyperfine field of that order, which would split it.", "The remaining notes are on the crystal's structure and ground state.", "In our tests on oxides, the gap in r²SCAN with a U missed measured ones by 0.5 eV on average, and was about as often too wide as too narrow.", "r²SCAN+U can choose the wrong magnetic order, or give one to a crystal that really has none."], "caution": "Some of these results are doubtful; see the notes after them.", "values": {"sites": {"Cs": {"Vzz_1e21_V_per_m2": -8.39, "asymmetry": 0.83, "isotope": "133Cs", "quadrupole_coupling_size_MHz": 0.696, "highest_NQR_line_MHz": 0.138}, "Mn": {"Vzz_1e21_V_per_m2": -2.93, "asymmetry": 0.38, "Vzz_axis": "towards a neighbouring O", "isotope": "55Mn", "quadrupole_coupling_size_MHz": 23.3, "highest_NQR_line_MHz": 6.82}, "P1": {"Vzz_1e21_V_per_m2": -3.77, "asymmetry": 0.34}, "P2": {"Vzz_1e21_V_per_m2": -3.54, "asymmetry": 0.65}, "P3": {"Vzz_1e21_V_per_m2": -8.12, "asymmetry": 0.69}, "P4": {"Vzz_1e21_V_per_m2": -8.24, "asymmetry": 0.53}, "P5": {"Vzz_1e21_V_per_m2": -9.88, "asymmetry": 0.44}, "P6": {"Vzz_1e21_V_per_m2": -7.22, "asymmetry": 0.62}, "O1": {"Vzz_1e21_V_per_m2": 11.1, "asymmetry": 0.44, "isotope": "17O", "quadrupole_coupling_size_MHz": 6.86, "highest_NQR_line_MHz": 1.99}, "O2": {"Vzz_1e21_V_per_m2": 10.8, "asymmetry": 0.45, "isotope": "17O", "quadrupole_coupling_size_MHz": 6.71, "highest_NQR_line_MHz": 1.94}, "O3": {"Vzz_1e21_V_per_m2": 11.5, "asymmetry": 0.46, "isotope": "17O", "quadrupole_coupling_size_MHz": 7.11, "highest_NQR_line_MHz": 2.05}, "O4": {"Vzz_1e21_V_per_m2": 10.7, "asymmetry": 0.4, "isotope": "17O", "quadrupole_coupling_size_MHz": 6.62, "highest_NQR_line_MHz": 1.93}, "O5": {"Vzz_1e21_V_per_m2": 11.7, "asymmetry": 0.48, "isotope": "17O", "quadrupole_coupling_size_MHz": 7.27, "highest_NQR_line_MHz": 2.09}, "O6": {"Vzz_1e21_V_per_m2": 10.3, "asymmetry": 0.56, "isotope": "17O", "quadrupole_coupling_size_MHz": 6.38, "highest_NQR_line_MHz": 1.82}, "O7": {"Vzz_1e21_V_per_m2": 7.42, "asymmetry": 0.04, "isotope": "17O", "quadrupole_coupling_size_MHz": 4.6, "highest_NQR_line_MHz": 1.38}, "O8": {"Vzz_1e21_V_per_m2": 7.03, "asymmetry": 0.31, "isotope": "17O", "quadrupole_coupling_size_MHz": 4.35, "highest_NQR_line_MHz": 1.28}, "O9": {"Vzz_1e21_V_per_m2": -12.0, "asymmetry": 0.67, "isotope": "17O", "quadrupole_coupling_size_MHz": 7.45, "highest_NQR_line_MHz": 2.08}, "O10": {"Vzz_1e21_V_per_m2": 13.6, "asymmetry": 0.33, "isotope": "17O", "quadrupole_coupling_size_MHz": 8.44, "highest_NQR_line_MHz": 2.48}, "O11": {"Vzz_1e21_V_per_m2": 13.4, "asymmetry": 0.4, "isotope": "17O", "quadrupole_coupling_size_MHz": 8.3, "highest_NQR_line_MHz": 2.42}, "O12": {"Vzz_1e21_V_per_m2": 6.87, "asymmetry": 0.22, "isotope": "17O", "quadrupole_coupling_size_MHz": 4.26, "highest_NQR_line_MHz": 1.26}, "O13": {"Vzz_1e21_V_per_m2": 6.51, "asymmetry": 0.89, "isotope": "17O", "quadrupole_coupling_size_MHz": 4.03, "highest_NQR_line_MHz": 1.09}, "O14": {"Vzz_1e21_V_per_m2": 13.1, "asymmetry": 0.38, "isotope": "17O", "quadrupole_coupling_size_MHz": 8.13, "highest_NQR_line_MHz": 2.38}, "O15": {"Vzz_1e21_V_per_m2": 13.3, "asymmetry": 0.49, "isotope": "17O", "quadrupole_coupling_size_MHz": 8.22, "highest_NQR_line_MHz": 2.36}, "O16": {"Vzz_1e21_V_per_m2": -9.15, "asymmetry": 0.63, "isotope": "17O", "quadrupole_coupling_size_MHz": 5.66, "highest_NQR_line_MHz": 1.59}, "O17": {"Vzz_1e21_V_per_m2": 13.8, "asymmetry": 0.36, "isotope": "17O", "quadrupole_coupling_size_MHz": 8.52, "highest_NQR_line_MHz": 2.49}, "O18": {"Vzz_1e21_V_per_m2": 14.1, "asymmetry": 0.35, "isotope": "17O", "quadrupole_coupling_size_MHz": 8.71, "highest_NQR_line_MHz": 2.55}}}, "structure": {"cell": {"a": 8.757, "b": 10.034, "c": 10.139, "alpha": 95.46, "beta": 102.16, "gamma": 107.3}, "sites": [["Cs", "2i", 0.0274, 0.7815, 0.0243], ["Mn", "2i", 0.0115, 0.7557, 0.4991], ["P", "2i", 0.21, 0.543, 0.4791], ["P", "2i", 0.2164, 0.0564, 0.4748], ["P", "2i", 0.2879, 0.7242, 0.7434], ["P", "2i", 0.2889, 0.2367, 0.7371], ["P", "2i", 0.3619, 0.1862, 0.2643], ["P", "2i", 0.3711, 0.6112, 0.262], ["O", "2i", 0.0707, 0.1079, 0.4273], ["O", "2i", 0.0832, 0.6127, 0.4242], ["O", "2i", 0.1329, 0.2702, 0.6731], ["O", "2i", 0.1475, 0.3837, 0.4431], ["O", "2i", 0.1627, 0.788, 0.6686], ["O", "2i", 0.1718, 0.8974, 0.4417], ["O", "2i", 0.2221, 0.0918, 0.1563], ["O", "2i", 0.268, 0.6852, 0.8748], ["O", "2i", 0.2689, 0.4704, 0.1709], ["O", "2i", 0.2745, 0.5867, 0.6371], ["O", "2i", 0.2925, 0.1048, 0.6331], ["O", "2i", 0.3048, 0.2077, 0.8761], ["O", "2i", 0.3209, 0.7311, 0.2194], ["O", "2i", 0.3612, 0.1235, 0.4103], ["O", "2i", 0.3635, 0.598, 0.4198], ["O", "2i", 0.3893, 0.3411, 0.3038], ["O", "2i", 0.4366, 0.3645, 0.7149], ["O", "2i", 0.4642, 0.8318, 0.7473]], "relaxed_in": "r²SCAN+U (U = 1.7 eV on Mn)", "starting_structure": "a calculated one from the Alexandria database"}, "ground_state": {"method": "r²SCAN+U", "program": "dft", "energy_above_hull_meV_per_atom": 62, "magnetic_order": "ferromagnetic"}, "notes_on_the_results": {"notes": ["By Löwdin's projections, Mn's d orbitals hold 4.87 electrons, and dxy + dx²−y² − (dxz + dyz)/2 − dz² is −0.06, with z along the axis of Vzz. These counts move charge from anions to cations, so they compare only between sites with like neighbours, and to about 0.03 electron. A positive imbalance makes Vzz more positive, but uneven p orbitals, which aren't counted, often outweigh it.", "Where the asymmetry is near 1, Vzz's sign and axis say little.", "The remaining notes are on the crystal's structure and ground state.", "The crystal's relaxation began in space group P-1 with 26 atoms in the primitive cell, and didn't keep that symmetry."]}, "run_times": {"this_property": ["r²SCAN+U single point with electric field gradients (104 atoms, 90 k-points, spin-polarised): 20 min on 32 vCPUs (Intel Xeon).", "r²SCAN+U single point (104 atoms, 90 k-points, spin-polarised): 23 min on 32 vCPUs (Intel Xeon).", "Together these used 23 vCPU-hours."]}}